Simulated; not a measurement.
{"formula": "Sc3InS6", "space_group": "R3", "property": "point defect", "of": {"defect": "Mg on In's site"}, "method": {"name": "r²SCAN supercell at one k-point, searched from several starting structures in PBEsol, corrected for its size, and set against HSE06's band edges", "program": "VASP 6.6.1, with our DFT code for the band edges and the permittivity, and pydefect 0.10.1 for the correction", "known_error": "Twenty-four acceptors' levels were 0.26 eV from measured ones on average, and mostly too deep; formation energies were 0.5 eV off for Schottky and Frenkel pairs, nearly all in halides, and a like calculation of neutral oxygen vacancies was 0.8 eV off."}, "notes": ["Charges from +1 to −1 were calculated, in a supercell of 50 atoms whose images lie 9.5 Å apart. There, at one mean-value k-point, away from Γ, VASP relaxed ten defect structures with PBEsol, and then, with r²SCAN, the best at each charge that the defect held. A relaxation stops, often at its first step in the second functional, once it is predicted to gain under 4 meV more in the first or 8 meV in the second, and that gain is counted. One that runs out of steps may have up to 50 meV left. The size correction (after Kumagai and Oba) uses a static permittivity of 20 to 23 by axis.", "This Mg has no valence electron left to give once the defect's charge is −1, so at +1 the further holes are on the host's atoms. Only the nearest neighbours are listed, so longer bonds may be left out. HSE06 often makes so wide a gap too narrow, by a few tenths of an eV or, in the widest, by over 2 eV, so levels may lie further from one edge or both than is given, and one just inside the true gap may be missed. The edges' error also passes into the formation energies of charged states, and of those with a shallow or localised carrier.", "The remaining notes are on the crystal's structure and ground state.", "The gap in r²SCAN is typically 20 to 30% too narrow, by our tests."], "caution": "Some of these results are doubtful; see the notes after them.", "structure": {"cell": {"a": 6.495, "c": 17.626}, "sites": [["Sc", "3a", 0, 0, 0], ["Sc", "3a", 0, 0, 0.1958], ["Sc", "3a", 0, 0, 0.5049], ["In", "3a", 0, 0, 0.7017], ["S", "9b", 0.0015, 0.69, 0.5972], ["S", "9b", 0.0107, 0.3102, 0.0975]], "relaxed_in": "r²SCAN", "starting_structure": "a calculated one from the Alexandria database"}, "values": {"host_band_gap_eV": 2.4, "stable_charges": [1, -1], "transition_levels": [{"charges": "+1/-1", "above_valence_band_eV": 0.37, "below_conduction_band_eV": 2.03}], "formation_energy_with_fermi_level_at_valence_band_top_eV": {"+1": 0.7, "-1": 1.44}, "formation_energy_with_fermi_level_in_mid_gap_eV": 0.24, "growth_for_these_energies": {"favours_the_defect": "most", "chemical_potentials_from_elements_at_0_K_eV": {"Mg": -3.49, "In": -1.92}, "in_equilibrium_with": ["the phases into which the crystal would decompose, in its place", "elemental S", "solid In₂S₃ from the Materials Project", "solid MgIn₂S₄ from the Materials Project"]}}, "ground_state": {"method": "r²SCAN", "program": "our DFT code", "energy_above_hull_meV_per_atom": 45, "magnetic_order": "none"}, "notes_on_the_results": {"notes": ["Aligned by the mean electrostatic potential, HSE06's valence-band top lies 0.33 eV below r²SCAN's, and its conduction-band bottom 0.28 eV above r²SCAN's, whose gap is 1.80 eV with the supercell's settings. Unless it is said below, a deep level stays put while those edges move, so its depth changes by that edge's shift.", "The level (+1/−1) takes more than one electron at once (negative U), and there the charge 0 lies 0.25 eV higher with its hole self-trapped (and its self-interaction taken out).", "At a charge of −1, it has 6 S at 2.54 to 2.69 Å, where In had 6 S at 2.56 to 2.73 Å. At a charge of +1, it has 6 S at 2.41 to 2.78 Å, where In had 6 S at 2.56 to 2.73 Å, and lies 0.4 Å off the site, and one S atom has moved 1.0 Å off its site, and two S have formed a bond of 2.11 Å.", "These energies put the crystal 45 meV per atom above its competing phases of other formulas, so it is taken as level with them, which narrows the chemical potentials' range or fixes them.", "These further numbers aren't settled. The distortion that traps the hole costs 0.44 eV, so that its light would peak at 1.84 eV.", "With the Fermi level at the valence-band top, the formation energy is 1.32 eV at a charge of 0. By these runs that charge is never stable.", "With the Fermi level less than 0.96 eV below the conduction-band bottom its energy is below zero, so it would form until it had pushed the Fermi level back."]}, "run_times": {"this_property": ["Our DFT code, r²SCAN single point (10 atoms, 50 k-points): 7 s on 4 vCPUs (Intel Xeon 6975P-C).", "Our DFT code, HSE06 single point with band energies (10 atoms, 50 k-points, bands at 2 k-points): 57 s on 16 vCPUs (AMD EPYC).", "Our DFT code, r²SCAN single point with band energies (10 atoms, 98 k-points, bands at 4 k-points): 12 s on 4 vCPUs (Intel Xeon Platinum 8259CL).", "Our DFT code, r²SCAN DFPT Γ-point phonons, permittivity and Born charges with their ground state (10 atoms, 81 k-points, further k-points of its own for the field's response): 5 s on one H100 GPU.", "pydefect, finite-size charge corrections, 17 runs: 2 to 3 s each on 4 vCPUs (AMD EPYC), summing to 42 s.", "Its runs, timed or not, include those on the perfect crystal, and any on an element, but not those behind its hull of competing phases."]}}